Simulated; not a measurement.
{"formula": "YW2Fe10", "space_group": "Immm", "property": "relaxed structure and formation energy", "method": {"name": "r²SCAN", "program": "dft", "known_error": "On magnetic metals in our tests, it missed measured formation enthalpies by 0.08 eV per atom and volumes by 2% on average. Its competing phases and elements may have used any of our builds. Put on one zero, their energies agreed within 0.13 meV per atom in nine of ten, but about one magnetic run in fifty ended in another state."}, "notes": ["A learned potential took the relaxation's first steps, and DFT finished it. No distortion of lower symmetry was looked for, except any that an order of spins or orbitals brings, so the crystal may be unstable against one.", "The values with spin–orbit coupling rest on a further run, with no atom moved and the spins started along c. All the others leave it out.", "The hull is built from a list of measured and predicted phases of these elements, in the same method. Most of those were relaxed by a learned potential and then loosely by DFT, which in a few left the potential's cell as it was.", "In our tests the cohesive energies of 22 transition metals missed by 0.4 eV per atom on average, and a compound carries its elements' errors in proportion.", "The states at the Fermi level are averaged over about 0.1 eV.", "A label such as Fe1 counts that element's sites, in the structure's order.", "The formation energy is relative to hcp Y (ferromagnetic in r²SCAN, unlike the real metal; the moments lower that metal by about 40 meV per Y atom), bcc W and ferromagnetic bcc Fe.", "Our list of phases has no other structure of this formula, so none was compared.", "The relaxed crystal is itself among the listed phases, one from the Materials Project.", "r²SCAN puts the magnetic metals Cr, Fe and Co too low in energy beside many of their compounds, so one that has been made can seem unstable, most of all where that element is among its competing phases. In our tests, the formation energies of CoSb, Co₂P, Zr₂Co, HfCo₂, FeGe, FeSi and Cr₃Si lay about 0.1 to 0.2 eV per atom above measured ones, but those of Pt's alloys with Cr or Fe (CrPt₃, FePt, FePt₃ and Fe₃Pt) lay about as far below.", "r²SCAN can give a metal moments that are too large, or that the real one lacks, and can choose the wrong order."], "structure": {"cell": {"a": 4.804, "b": 8.665, "c": 8.541}, "sites": [["Y", "2a", 0, 0, 0], ["W", "4g", 0, 0.3579, 0], ["Fe", "4h", 0, 0.2712, 0.5], ["Fe", "4i", 0, 0, 0.3567], ["Fe", "4j", 0.5, 0, 0.2108], ["Fe", "8k", 0.25, 0.25, 0.25]], "relaxed_in": "r²SCAN", "before_relaxation": {"source": "a calculated one from the Materials Project", "space_group": "Immm", "cell": {"a": 4.69, "b": 8.523, "c": 8.533}, "sites": [["Y", "2a", 0, 0, 0], ["W", "4g", 0, 0.3536, 0], ["Fe", "4h", 0, 0.2793, 0.5], ["Fe", "4i", 0, 0, 0.3691], ["Fe", "4j", 0.5, 0, 0.2235], ["Fe", "8k", 0.25, 0.25, 0.25]]}}, "values": {"formation_energy_eV_per_atom": 0.078, "energy_above_hull_meV_per_atom": 84, "cohesive_energy_eV_per_atom": 5.05, "band_gap_eV": 0.0, "states_at_fermi_level_per_eV_per_atom": 0.51, "unenhanced_sommerfeld_coefficient_mJ_per_K2_per_mol_of_atoms": 1.21, "density_g_per_cm3": 9.48, "volume_Å3_per_atom": 13.68, "magnetic_order": "ferromagnetic", "kind_of_order_is_decided_in_this_method": true, "net_moment_μB_per_formula_unit": 23.21, "formation_energy_with_spin_orbit_eV_per_atom": 0.082, "band_gap_with_spin_orbit_eV": 0.0, "states_at_fermi_level_with_spin_orbit_per_eV_per_atom": 0.52, "dimensions_of_bonding": 3, "is_polar": false, "nearest_neighbours_Å": {"Fe–Fe": 2.4, "W–W": 2.46, "Y–Fe": 3.0}, "neighbours": {"Y": "18 Fe at 3.00 to 3.27 Å and 2 W at 3.10 Å", "W": "1 W at 2.46 Å, 12 Fe at 2.62 to 2.96 Å and 1 Y at 3.10 Å", "Fe1": "8 Fe (4 at 2.46, 2 at 2.65 and 2 at 2.68 Å), 2 W at 2.65 Å and 2 Y at 3.11 Å [distorted icosahedron]", "Fe2": "9 Fe at 2.45 to 2.71 Å, 4 W at 2.96 Å and 1 Y at 3.05 Å", "Fe3": "8 Fe (4 at 2.50, 2 at 2.68 and 2 at 2.71 Å), 2 W at 2.76 Å and 2 Y at 3.00 Å [distorted icosahedron]", "Fe4": "8 Fe at 2.40 to 2.64 Å, 2 W at 2.62 Å and 2 Y at 3.27 Å [icosahedron]"}, "lowest_mixture_of_other_formulas": [{"formula": "Fe", "share_of_atoms": 0.474}, {"formula": "Y6Fe23", "space_group": "Fm-3m", "share_of_atoms": 0.372, "formation_energy_eV_per_atom": -0.017, "structure_is_from": "the Materials Project"}, {"formula": "W", "share_of_atoms": 0.154}], "energy_above_that_mixture_meV_per_atom": 84}, "run_times": {"relaxation_and_ground_state": ["The learned potential PET-OMat, first guess at the structure, which DFT may not use (13 atoms): 8 s on 4 vCPUs (Intel Xeon).", "r²SCAN single point, 2 runs (13 atoms, spin-polarised): 23 s (72 k-points) and 35 s (160 k-points, light settings) on 4 vCPUs (AMD EPYC).", "r²SCAN relaxation, 3 runs (13 atoms, 256 k-points, spin-polarised): from 19 s (6 steps) to 28 s (8 steps) on 16 vCPUs (AMD EPYC), summing to 71 s.", "r²SCAN single point, 9 runs (13 atoms, 160 k-points, light settings): from 8 s to 50 s (spin-polarised) on 4 vCPUs (AMD EPYC), summing to 3.3 min.", "r²SCAN single point, 16 runs (spin-polarised): from 11 s to 33 s (both of those: 26 atoms, 80 k-points, light settings) on 16 vCPUs, summing to 5.2 min.", "r²SCAN single point with band energies (13 atoms, 500 k-points, bands at 228 k-points, spin-polarised): 51 s on 16 vCPUs (AMD EPYC).", "r²SCAN single point with density of states (13 atoms, 144 k-points, 1,152-point k-mesh for the density of states, spin-polarised): 24 s on 16 vCPUs (AMD EPYC).", "r²SCAN+SOC single point with density of states (13 atoms, 144 k-points, 1,152-point k-mesh for the density of states): 55 s on 16 vCPUs (AMD EPYC).", "Together these used 2.6 vCPU-hours."]}}